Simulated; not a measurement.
{"formula": "Tl2Sr2US6", "space_group": "C2/m", "property": "spin–orbit splittings at the band edges", "method": {"name": "r²SCAN with spin–orbit coupling", "program": "dft", "known_error": "In our tests on 11 semiconductors with no atom heavier than tellurium, r²SCAN's split-off energies were typically 5% under the measured ones (in Carrier and Wei, arXiv:cond-mat/0403409), while its gaps are usually too narrow, and its spin splittings have had only one test against measurement (Sakano et al., arXiv:1205.3005)."}, "notes": ["The bands, and so the gap, were made self-consistent with spin–orbit coupling, with no atom moved.", "The crystal has an inversion, which with time reversal keeps every level twofold, so no band's spins are split.", "Coordinates of k are in the reciprocal axes of the conventional cell.", "The remaining notes are on the crystal's structure and ground state.", "The gap in r²SCAN+rVV10 is typically 20 to 30% too narrow, by our tests.", "With spin–orbit coupling a gap in r²SCAN+rVV10 is usually too narrow, so it needn't be nearer the real one than the gap without."], "structure": {"cell": {"a": 7.302, "b": 12.4, "c": 7.571, "beta": 108.97}, "sites": [["Tl", "4g", 0, 0.1719, 0], ["Sr", "4h", 0, 0.3353, 0.5], ["U", "2c", 0, 0, 0.5], ["S", "4i", 0.2147, 0, 0.2876], ["S", "8j", 0.2143, 0.1463, 0.7032]], "relaxed_in": "r²SCAN+rVV10", "starting_structure": "a calculated one from the Alexandria database"}, "values": {"r²SCAN_gap_without_the_coupling_eV": 1.21, "r²SCAN_gap_with_the_coupling_eV": 1.04, "valence_top_at": "zone-boundary point k = (0.5, 0.5, 0)", "conduction_bottom_at": "zone-boundary point k = (0, 0, 0.5)", "valence_spin_splitting_meV": 0, "valence_spin_splitting_coefficient_α_eV_Å": 0, "conduction_spin_splitting_meV": 0, "conduction_spin_splitting_coefficient_α_eV_Å": 0}, "ground_state": {"method": "r²SCAN+rVV10", "program": "dft", "energy_above_hull_meV_per_atom": 61, "magnetic_order": "none"}, "notes_on_the_results": {"notes": ["Without the coupling, neither edge is a threefold level that lies clear of the other bands, so no split-off energy is given."]}, "run_times": {"this_property": ["r²SCAN single point, 2 runs (11 atoms): 26 s (135 k-points) and 29 s (30 k-points) on 4 vCPUs (Intel Xeon).", "r²SCAN single point with band energies, 2 runs (11 atoms, 30 k-points): 10 s (bands at 61 k-points) and 15 s (bands at 78 k-points) on 16 vCPUs (Intel Xeon).", "r²SCAN single point with band energies, 2 runs (11 atoms, 30 k-points): 24 s (bands at 20 k-points) and 28 s (bands at 30 k-points) on 4 vCPUs (Intel Xeon).", "r²SCAN+SOC single point with band energies (11 atoms, 30 k-points, with a search for the band edges over many further k-points): 28 s on 16 vCPUs (Intel Xeon).", "Together these used 21 vCPU-minutes."]}}